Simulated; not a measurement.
{"formula": "Sr2Nb2O7", "space_group": "Cmc2_1", "property": "Bader charges", "method": {"name": "r²SCAN, with Bader's analysis of the density", "program": "our DFT code", "known_error": "In our tests on over 100 crystals, our DFT code's and VASP's mean charges of an element differed by 0.01 e in the median, and by about 0.3 e at most, in perchlorates, where our DFT code's match a calculation with all the electrons."}, "notes": ["Sites are numbered by element in the order of the structure's list, and are given only where an element's atoms differ by 0.05 e or more.", "A Bader charge is not an oxidation state: in a salt it's usually smaller, and in an alloy it also counts how the atoms share the space.", "Our own script averages the atoms' charges, and gives any maximum of the density on a bond between two like atoms of a non-metal or metalloid to those atoms.", "The remaining notes are on the crystal's structure and ground state.", "In a wide-gap oxide of Ti, V, Nb, Ta, Mo or W, the gap in r²SCAN is typically 0 to 15% below the measured edge of absorption, by our tests."], "structure": {"cell": {"a": 3.961, "b": 26.88, "c": 5.736}, "sites": [["Sr", "4a", 0, 0.0515, 0], ["Sr", "4a", 0, 0.2078, 0.4339], ["Nb", "4a", 0, 0.3383, 0.4677], ["Nb", "4a", 0, 0.4419, 0.9989], ["O", "4a", 0, 0.0486, 0.5265], ["O", "4a", 0, 0.1508, 0.0029], ["O", "4a", 0, 0.2855, 0.6798], ["O", "4a", 0, 0.3001, 0.2056], ["O", "4a", 0, 0.3895, 0.7947], ["O", "4a", 0, 0.4073, 0.3027], ["O", "4a", 0, 0.4924, 0.752]], "relaxed_in": "r²SCAN", "starting_structure": "a measured one from the Crystallography Open Database"}, "values": {"mean_charges_e": {"Sr": 1.66, "Nb": 2.83, "O": -1.28}, "charges_of_unlike_sites_e": {"O1": -1.31, "O2": -1.3, "O3": -1.27, "O4": -1.23, "O5": -1.22, "O6": -1.32, "O7": -1.34}, "mean_basin_volumes_Å3": {"Sr": 16.5, "Nb": 9.2, "O": 14.5}}, "ground_state": {"method": "r²SCAN", "program": "our DFT code", "energy_above_hull_meV_per_atom": 0, "magnetic_order": "none"}, "run_times": {"this_property": ["Our DFT code, r²SCAN single point with Bader charges (22 atoms, 160 k-points): 17 s on 16 vCPUs (AMD EPYC)."]}}